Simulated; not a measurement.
{"formula": "CuWO4", "space_group": "P-1", "property": "the gap and the moments in a hybrid functional", "method": {"name": "a hybrid functional, starting from the crystal as relaxed in r²SCAN", "program": "dft", "settings": {"hybrid": "B3LYP"}, "run_in": "B3LYP", "as_run": ["The DFT code calculated the crystal as relaxed in r²SCAN, with no atom moved and in its magnetic order, in B3LYP, which has 20% exact exchange at every range, with parameters fitted to molecules."], "in_general": "Bands and any moments are made self-consistent in the hybrid from the ground state's magnetic order, with atoms held and without spin–orbit coupling. The less a crystal screens, the more exact exchange it needs. In our tests against 125 nonmagnetic solids' measured gaps, HSE06 was mostly nearer where PBE0 gave under 5 eV, which averaged 0.5 too wide. PBE0 was nearer above. Beyond 6.5 eV both fell short. The DFT code gives the levels and the moments, and our own scripts find the band edges among them."}, "notes": ["The DFT code calculated the crystal as relaxed in r²SCAN, with no atom moved and in its magnetic order, in B3LYP, which has 20% exact exchange at every range, with parameters fitted to molecules."], "values": {"band_gap_by_B3LYP_in_eV": 3.52}, "structure": {"cell": {"a": 4.72, "b": 4.874, "c": 5.874, "alpha": 87.78, "beta": 82.03, "gamma": 86.96}, "sites": [["Cu", "2i", 0.0065, 0.2476, 0.3447], ["W", "2i", 0.4779, 0.2551, 0.8279], ["O", "2i", 0.2348, 0.9036, 0.3806], ["O", "2i", 0.2491, 0.4297, 0.649], ["O", "2i", 0.2832, 0.9485, 0.911], ["O", "2i", 0.2858, 0.4289, 0.1206]], "relaxed_in": "r²SCAN", "starting_structure": "a measured one from the Crystallography Open Database"}, "notes_on_the_results": {"notes": ["Band gap (B3LYP): 3.52 eV, indirect. The least direct gap is 3.59 eV. That is in the zone of the magnetic cell, which is twice as large as the crystal's primitive cell and folds its bands. r²SCAN's own gap is 1.28 eV, and its least direct gap is 1.30 eV.", "Moments in B3LYP: Cu 0.74 (0.68 before) μB, with a net moment of 0.00 μB per formula unit."]}, "run_times": {"this_calculation": ["B3LYP single point with band energies (24 atoms, 32 k-points, bands at 5 k-points, spin-polarised): 63 s on 16 vCPUs (AMD EPYC)."]}}